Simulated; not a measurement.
{"formula": "Ag2(NH3)(N5)2", "space_group": "P2_1/c", "property": "band gap", "method": {"name": "HSE06, without phonons or spin–orbit coupling, but for the values that name the coupling", "program": "dft", "known_error": "In our tests on crystals other than halides to which it gave 4 to 6 eV, HSE06 missed 14 measured band gaps by 0.4 eV on average, nearly always too narrow, and 28 edges of absorption by as much, either way."}, "notes": ["HSE06's band edges were sought on its k-mesh, at points where the ground state's bands lie at or near their edges, and where its own levels pointed to a narrower gap. So a place that symmetry doesn't fix is usually taken from those bands, and is only rough.", "Coordinates of k are in the reciprocal axes of the conventional cell."], "values": {"band_gap_eV": 4.9, "gap_type": "indirect, but nearly direct", "valence_top_at": "zone-boundary point k = (0.5, 0, 0)", "conduction_bottom_at": "near k = (0.25, 0.25, −0.08)", "least_direct_gap_eV": 4.92, "least_direct_gap_at": "near k = (0.25, 0, 0.08)", "band_gap_with_spin_orbit_eV": 4.87}, "structure": {"cell": {"a": 9.047, "b": 9.049, "c": 9.928, "beta": 108.55}, "sites": [["Ag", "2a", 0, 0, 0], ["Ag", "2d", 0.5, 0, 0.5], ["Ag", "4e", 0.2405, 0.1752, 0.7447], ["N", "4e", 0.003, 0.6002, 0.1849], ["N", "4e", 0.0128, 0.0408, 0.6546], ["N", "4e", 0.1287, 0.5927, 0.9069], ["N", "4e", 0.1453, 0.1358, 0.3585], ["N", "4e", 0.1881, 0.6382, 0.6078], ["N", "4e", 0.2263, 0.0164, 0.4153], ["N", "4e", 0.3934, 0.6403, 0.4084], ["N", "4e", 0.3996, 0.5378, 0.3162], ["N", "4e", 0.4203, 0.1927, 0.1715], ["N", "4e", 0.4856, 0.0699, 0.2337], ["N", "4e", 0.495, 0.236, 0.0836], ["H", "4e", 0.1512, 0.7257, 0.6533], ["H", "4e", 0.2354, 0.6775, 0.5345], ["H", "4e", 0.2739, 0.5849, 0.6837]], "relaxed_in": "r²SCAN", "starting_structure": "a measured one from the Crystallography Open Database"}, "ground_state": {"method": "r²SCAN", "program": "dft", "energy_above_hull_meV_per_atom": 390, "band_gap_eV": 3.41, "magnetic_order": "none"}, "notes_on_the_results": {"notes": ["At their nearest, the two edges' k-points lie 0.27 Å⁻¹ apart.", "The gap with spin–orbit coupling is HSE06's, less the 0.03 eV that the coupling takes from the gap in r²SCAN on this structure."]}, "run_times": {"this_property": ["HSE06 single point with band energies (64 atoms, 8 k-points, bands at 6 k-points): 70 s on 32 vCPUs (Intel Xeon).", "r²SCAN+SOC single point with band energies (64 atoms, 18 k-points, with a search for the band edges over many further k-points): 1.9 min on 16 vCPUs (Intel Xeon).", "Together these used 69 vCPU-minutes.", "Of these, the runs added for a study of the band edges with spin–orbit coupling (methods run: r²SCAN+SOC) used 31 vCPU-minutes.", "A calculation may also rest on runs that weren't added for it."]}}